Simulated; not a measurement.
{"material": "amorphous SiO₂/largely crystalline HfO₂ with an oxide layer of Tb, at 10.9×10¹⁴ cations/cm²", "family": "thinner and thicker dipole layers between amorphous silica and largely crystalline hafnia", "design": {"dopant": "Tb", "codopant": null, "share": 50, "cations": 12}, "added_cations_1e14_per_cm2": {"Tb": 10.88}, "method": "Learned potentials made this structure. NEP89 quenched the two films, and PET-MAD relaxed them, and then, with every mass set to 25 u, melted the middle of the stack at 5000 K, held it at 3200 K for 4.5 ps, cooled it to 1400 K in 9 ps and then to 100 K, and relaxed it. r²SCAN in our DFT code at 500 eV (PAW, Γ point, dipole correction) then relaxed it for up to 12 steps, towards 0.12 eV/Å. Atoms tagged 0 stayed where the potentials put them, and those tagged 2 moved as one body. The undoped stacks' and crystalline oxides' values were calculated beforehand in our DFT code, with the same PAW files. A threshold shift is the vacuum step of a blank, which is the same stack with a layer of HfO₂, less this stack's. The learned potential is poor for open 4f shells, so it melted Y in place of Tb, and only the DFT relaxation tells the two apart. There Tb is trivalent, with its 4f electrons held in the core, so their levels are left out of the gap. The blank's layer has as many cations as this one. What HSE06 adds to the blank is taken from a blank with eight. No cell was tested for whether bonds still join the silica to the hafnia.", "check_against_measurements": "At this dose the method failed its check. With La, Al and Y, mean shifts from the blank were 0.37 V off, where predicting no shift gives 0.29, though the three came out in the measured order. From the stack with no layer, which wasn't the check's zero, they were 0.20 V off. The measured values were interpolated or scaled from other doses, and the other elements and quantities are unchecked at this one. No measured shift was compared for Tb.", "limits": "There is no silicon channel, gate metal or fixed charge, and the layer was put at the interface by hand. The potentials have no explicit long-range electrostatics. PET-MAD's energies favour large dipoles more than r²SCAN's do, so it probably exaggerates differences between layers. The slab's free faces can set its gap. The melt's height is fixed by an assumed volume for each oxide, which the added thickness mostly repeats.", "note": "This is one small glass. Its step scatters from glass to glass by 0.6 to 1.2 V, depending on the layer, so only the mean of many is a prediction. A state's shares are as our DFT code divides it among the atoms, and another division would give other shares.", "caution": "Some of these results are doubtful; see the notes after them.", "zero_of_the_shifts": "The blank only adds HfO₂ to HfO₂, which should shift nothing, yet its vacuum step lies 0.41 ± 0.05 V from that of the stack with no layer, for an unknown cause. So the zero of these shifts is unsure by about that much, and those from the blank were mostly more negative than the measured ones.", "threshold_shift_of_all_cells_V": {"mean": -0.633, "standard_error": 0.089, "cells": 128, "mean_from_the_stack_with_no_layer": -0.223}, "r2SCAN": {"vacuum_step_hafnia_less_silica_eV": 0.393, "slab_gap_eV": 3.41, "highest_filled_state_shares": {"O": 0.94, "Si": 0.0, "Hf": 0.05, "Tb": 0.01}, "lowest_empty_state_shares": {"O": 0.71, "Si": 0.24, "Hf": 0.0, "Tb": 0.05}, "threshold_shift_V": -1.679, "largest_force_left_eV_per_angstrom": 0.163, "dopants": {"Tb": {"effective_coordination_number": 5.4, "oxygen_bond_angstrom": 2.29, "share_of_its_oxygens_on_Si": 0.5, "share_of_its_oxygens_on_Hf": 0.52}}, "Si_O_Si_bridges": 38, "oxygens_on_one_Si": 20, "O_O_bonds": 0}, "structure_from_the_learned_potentials": {"cell_angstrom": [10.5, 10.5, 31.0], "elements": "O O Si Si Si Si O Si O O O Si O O O O O O O O Si Si Si Si O O O O O O O Si O O O O O O Si O Si O O O Si Si Si Si O O Si Si Si O O O Si O O O O O O Si Si Si O O O O O O Hf O O O Hf O Hf O O Hf Hf O Hf O O O O Hf O Hf Hf O O O O O O O O O O O O O O O O Hf O O Hf Hf O Hf O O O O Hf Hf Hf O Hf Hf Hf Hf O O O O O O Hf O O O O Hf Hf O O Hf Tb O Tb O O O Tb O O Tb Tb O O Tb O Tb O O O O O O Tb Tb O O O Tb Tb Tb", "tags": "010000111110011101010010010000100010011011011011111011111011000100110000112111222221222122211122112221212111111212222112121212211211222112112121111111111111111111111111111111", "positions_angstrom": [[1.488, 1.186, 7.091], [3.292, 1.195, 10.208], [5.208, 3.607, 6.435], [2.001, 6.512, 8.656], [0.108, 1.765, 7.786], [2.524, 10.424, 6.865], [1.66, 2.355, 11.803], [7.48, 1.518, 11.902], [3.391, 6.759, 12.277], [0.744, 7.257, 15.587], [5.915, 1.834, 12.253], [10.142, 4.735, 8.086], [2.964, 9.984, 8.384], [8.595, 7.721, 15.87], [5.262, 9.678, 10.106], [8.054, 0.927, 13.267], [0.076, 7.246, 5.292], [8.274, 7.82, 12.962], [6.92, 10.474, 6.304], [0.11, 9.856, 13.667], [5.449, 0.636, 6.638], [6.545, 5.991, 6.577], [4.682, 5.818, 11.81], [3.738, 6.014, 6.3], [5.057, 3.62, 8.052], [6.687, 3.811, 9.984], [7.717, 6.801, 5.821], [5.443, 2.107, 5.958], [2.614, 6.814, 5.468], [1.752, 9.341, 5.934], [2.133, 6.993, 10.153], [5.653, 4.68, 9.115], [9.348, 0.839, 7.276], [1.266, 7.563, 7.66], [7.322, 8.159, 10.559], [9.539, 5.99, 7.265], [3.376, 6.123, 7.885], [1.157, 5.252, 12.168], [8.137, 4.219, 10.581], [9.103, 8.836, 6.407], [1.196, 9.508, 12.534], [0.547, 1.689, 9.376], [10.342, 3.314, 7.305], [8.416, 2.928, 11.578], [2.831, 2.659, 15.391], [9.23, 7.217, 6.221], [9.261, 1.411, 16.273], [7.477, 7.129, 11.808], [4.696, 5.422, 10.215], [9.189, 4.375, 9.37], [1.558, 1.298, 10.602], [4.172, 0.146, 9.263], [1.789, 6.617, 11.713], [5.864, 6.871, 12.269], [8.02, 5.64, 11.364], [9.672, 5.754, 17.115], [9.752, 6.544, 15.645], [7.96, 9.428, 8.501], [1.126, 10.327, 11.126], [7.553, 0.438, 10.652], [6.523, 4.466, 6.009], [3.907, 4.44, 5.872], [3.986, 0.092, 6.118], [6.999, 9.596, 9.894], [1.427, 7.761, 6.043], [8.323, 10.082, 7.074], [4.62, 4.51, 12.672], [2.117, 1.285, 15.862], [5.176, 6.732, 6.11], [1.083, 5.178, 8.696], [6.45, 5.825, 8.228], [5.37, 0.556, 8.257], [7.593, 9.617, 21.164], [1.604, 1.294, 19.077], [7.591, 4.258, 23.886], [4.579, 1.576, 19.073], [4.678, 1.3, 21.078], [8.941, 0.283, 22.071], [7.591, 8.039, 25.265], [0.596, 6.792, 23.683], [4.091, 4.263, 23.895], [5.842, 5.374, 24.169], [4.089, 8.041, 25.271], [10.437, 2.725, 21.265], [5.841, 0.13, 24.178], [0.591, 4.262, 23.895], [9.341, 1.493, 25.658], [6.873, 1.039, 20.328], [2.34, 1.498, 25.665], [4.091, 2.794, 25.289], [5.841, 1.495, 25.655], [0.48, 4.679, 21.231], [7.562, 6.276, 21.23], [3.998, 2.261, 14.33], [2.341, 9.19, 25.702], [2.341, 3.942, 25.708], [4.402, 4.854, 19.636], [8.201, 9.689, 19.132], [9.337, 3.938, 25.707], [0.594, 9.516, 23.885], [4.083, 1.544, 23.702], [0.579, 9.943, 20.725], [2.34, 6.747, 25.649], [7.842, 4.239, 20.403], [7.59, 1.54, 23.7], [0.181, 4.61, 19.244], [2.323, 5.067, 22.037], [5.831, 5.468, 22.071], [5.681, 10.273, 22.095], [4.875, 4.202, 17.872], [9.347, 5.409, 22.097], [4.079, 6.792, 23.685], [8.042, 7.996, 17.919], [0.593, 8.04, 25.27], [5.843, 9.186, 25.697], [2.341, 0.136, 24.183], [7.591, 9.513, 23.879], [3.024, 2.645, 21.12], [10.142, 8.225, 18.228], [4.089, 9.517, 23.885], [0.587, 6.494, 18.513], [0.591, 2.793, 25.29], [4.197, 4.348, 21.513], [9.342, 6.743, 25.637], [0.5, 8.238, 21.782], [9.341, 5.374, 24.169], [2.341, 5.38, 24.174], [4.249, 8.688, 21.668], [4.174, 9.084, 19.783], [5.844, 3.94, 25.708], [1.979, 3.914, 14.806], [2.958, 0.184, 21.87], [5.839, 6.746, 25.636], [0.593, 1.545, 23.703], [7.591, 2.791, 25.286], [0.693, 6.74, 20.492], [2.429, 8.07, 22.023], [9.34, 9.183, 25.695], [6.258, 7.943, 21.256], [1.426, 1.339, 21.061], [9.342, 0.13, 24.178], [8.888, 8.012, 21.452], [7.589, 6.786, 23.681], [3.193, 1.001, 17.698], [5.998, 1.161, 14.655], [3.477, 7.986, 15.359], [3.885, 2.614, 12.201], [9.14, 1.852, 17.878], [6.277, 8.804, 17.561], [1.028, 7.926, 12.244], [6.614, 0.801, 18.097], [4.714, 5.806, 16.79], [2.388, 6.557, 17.797], [8.577, 4.133, 18.412], [0.065, 3.815, 13.594], [2.494, 9.646, 17.477], [7.75, 6.482, 19.132], [8.447, 9.462, 14.291], [7.731, 0.803, 15.996], [2.703, 5.996, 15.741], [5.596, 2.867, 21.785], [9.615, 5.463, 14.483], [6.092, 9.643, 14.093], [10.128, 10.487, 16.338], [6.612, 3.311, 17.684], [9.746, 2.519, 15.236], [4.199, 8.126, 17.784], [10.382, 10.358, 18.627], [2.645, 9.752, 13.281], [3.412, 3.157, 16.875], [4.906, 0.703, 16.61], [4.449, 8.508, 13.526], [7.932, 2.45, 21.647], [1.554, 9.493, 15.463]]}, "structure_after_r2SCAN": {"cell_angstrom": [10.5, 10.5, 31.0], "elements": "O O Si Si Si Si O Si O O O Si O O O O O O O O Si Si Si Si O O O O O O O Si O O O O O O Si O Si O O O Si Si Si Si O O Si Si Si O O O Si O O O O O O Si Si Si O O O O O O Hf O O O Hf O Hf O O Hf Hf O Hf O O O O Hf O Hf Hf O O O O O O O O O O O O O O O O Hf O O Hf Hf O Hf O O O O Hf Hf Hf O Hf Hf Hf Hf O O O O O O Hf O O O O Hf Hf O O Hf Tb O Tb O O O Tb O O Tb Tb O O Tb O Tb O O O O O O Tb Tb O O O Tb Tb Tb", "tags": "010000111110011101010010010000100010011011011011111011111011000100110000112111222221222122211122112221212111111212222112121212211211222112112121111111111111111111111111111111", "positions_angstrom": [[1.488, 1.186, 7.091], [3.308, 1.226, 10.16], [5.208, 3.607, 6.435], [2.001, 6.512, 8.656], [0.108, 1.765, 7.786], [2.524, 10.424, 6.865], [1.68, 2.235, 11.801], [7.574, 1.544, 11.834], [3.494, 6.798, 12.248], [1.267, 6.977, 15.14], [6.028, 1.922, 12.151], [10.142, 4.735, 8.086], [2.964, 9.984, 8.384], [9.172, 7.59, 15.541], [5.267, 9.698, 10.126], [8.225, 1.007, 13.18], [0.076, 7.246, 5.292], [8.404, 7.798, 12.829], [6.92, 10.474, 6.304], [0.256, 9.826, 13.516], [5.449, 0.636, 6.638], [6.545, 5.991, 6.577], [4.747, 5.795, 11.864], [3.738, 6.014, 6.3], [5.057, 3.62, 8.052], [6.718, 3.793, 9.925], [7.717, 6.801, 5.821], [5.443, 2.107, 5.958], [2.614, 6.814, 5.468], [1.752, 9.341, 5.934], [2.253, 7.02, 10.114], [5.653, 4.68, 9.115], [9.348, 0.839, 7.276], [1.266, 7.563, 7.66], [7.305, 8.141, 10.496], [9.539, 5.99, 7.265], [3.376, 6.123, 7.885], [1.478, 5.097, 11.989], [8.158, 4.203, 10.531], [9.103, 8.836, 6.407], [1.293, 9.402, 12.386], [0.554, 1.69, 9.368], [10.342, 3.314, 7.305], [8.513, 2.917, 11.468], [3.062, 2.384, 15.227], [9.23, 7.217, 6.221], [9.643, 1.234, 16.146], [7.553, 7.112, 11.732], [4.698, 5.293, 10.292], [9.195, 4.363, 9.327], [1.588, 1.235, 10.559], [4.172, 0.146, 9.263], [1.92, 6.565, 11.661], [5.957, 6.842, 12.207], [8.048, 5.632, 11.264], [10.225, 5.595, 16.738], [10.244, 6.36, 15.261], [7.96, 9.428, 8.501], [1.214, 10.217, 10.964], [7.604, 0.432, 10.607], [6.523, 4.466, 6.009], [3.907, 4.44, 5.872], [3.986, 0.092, 6.118], [7.014, 9.601, 9.887], [1.427, 7.761, 6.043], [8.323, 10.082, 7.074], [4.654, 4.592, 12.879], [2.358, 1.05, 15.775], [5.176, 6.732, 6.11], [1.083, 5.178, 8.696], [6.45, 5.825, 8.228], [5.37, 0.556, 8.257], [8.298, 9.485, 20.861], [2.133, 1.23, 18.907], [8.348, 4.115, 23.482], [5.145, 1.727, 18.677], [5.29, 1.187, 20.696], [9.696, 0.188, 21.642], [8.349, 7.896, 24.861], [1.354, 6.65, 23.279], [4.849, 4.121, 23.491], [6.599, 5.232, 23.765], [4.847, 7.899, 24.866], [11.067, 2.638, 20.946], [6.599, -0.012, 23.773], [1.349, 4.12, 23.491], [10.098, 1.35, 25.254], [7.517, 0.885, 19.975], [3.098, 1.355, 25.261], [4.848, 2.651, 24.885], [6.599, 1.352, 25.251], [1.198, 4.546, 20.783], [8.285, 6.127, 20.861], [4.177, 1.9, 14.133], [3.099, 9.048, 25.298], [3.099, 3.8, 25.304], [5.08, 4.748, 19.26], [8.812, 9.467, 18.827], [10.095, 3.796, 25.303], [1.352, 9.374, 23.481], [4.841, 1.402, 23.298], [1.305, 9.755, 20.454], [3.097, 6.605, 25.244], [8.532, 4.139, 20.031], [8.347, 1.398, 23.296], [0.881, 4.434, 18.8], [3.028, 4.955, 21.633], [6.564, 5.325, 21.675], [6.406, 10.199, 21.741], [5.422, 3.829, 17.57], [10.101, 5.3, 21.688], [4.837, 6.65, 23.28], [8.707, 7.817, 17.601], [1.351, 7.898, 24.866], [6.601, 9.043, 25.293], [3.099, -0.007, 23.779], [8.349, 9.37, 23.475], [3.645, 2.494, 20.845], [10.803, 8.059, 17.79], [4.847, 9.375, 23.481], [1.253, 6.314, 18.049], [1.348, 2.65, 24.886], [4.905, 4.238, 21.127], [10.1, 6.6, 25.233], [1.256, 8.009, 21.396], [10.099, 5.231, 23.765], [3.098, 5.238, 23.77], [4.992, 8.663, 21.225], [5.031, 9.533, 19.371], [6.602, 3.797, 25.304], [2.293, 3.643, 14.559], [3.623, 0.03, 21.576], [6.597, 6.603, 25.232], [1.35, 1.402, 23.298], [8.349, 2.648, 24.882], [1.368, 6.591, 20.02], [3.237, 7.867, 21.388], [10.097, 9.041, 25.291], [6.906, 7.84, 20.846], [2.008, 1.209, 20.899], [10.1, -0.013, 23.774], [9.608, 7.886, 21.088], [8.347, 6.644, 23.277], [3.61, 0.866, 17.556], [6.301, 1.18, 14.611], [3.988, 7.958, 15.115], [3.95, 2.681, 12.172], [9.706, 1.662, 17.728], [6.913, 8.564, 17.177], [1.044, 7.813, 12.148], [7.038, 0.368, 17.901], [5.208, 5.232, 16.231], [3.049, 6.502, 17.331], [9.176, 3.944, 18.008], [0.316, 3.553, 13.409], [2.746, 9.514, 17.363], [8.421, 6.322, 18.788], [8.673, 9.419, 14.218], [8.093, 0.676, 15.864], [3.39, 5.796, 15.255], [6.268, 2.735, 21.36], [9.895, 5.313, 14.116], [6.379, 9.715, 13.888], [10.414, 10.268, 16.118], [7.198, 3.12, 17.223], [10.094, 2.374, 15.128], [4.699, 8.281, 17.29], [11.013, 10.19, 18.398], [2.758, 9.624, 13.077], [3.848, 2.824, 16.605], [5.212, 0.149, 16.476], [4.711, 8.653, 13.243], [8.61, 2.329, 21.25], [1.799, 9.251, 15.324]]}, "notes_on_the_results": {"known_limit": "Where our DFT code holds a lanthanide's 4f shell in the core, it uses pslibrary's PAW files with an added f projector. That projector was set by agreement with VASP, so a repeat in VASP isn't wholly independent. "}, "run_times": ["melt and quench of 2 cells with the learned potential PET-MAD, 64 runs (174 atoms): 2,714 to 5,619 s each on 4 vCPUs (AMD EPYC, Intel Xeon).", "r²SCAN relaxation in our DFT code, 128 runs (174 atoms): 144 to 793 s each on 16 vCPUs (AMD EPYC, Intel Xeon).", "HSE06 single point in our DFT code, 4 runs (174 atoms): 538 to 1,112 s each on 16 vCPUs (AMD EPYC, Intel Xeon)."]}